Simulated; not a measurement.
{"formula": "BaGd2O4", "space_group": "Pnma", "property": "Bader charges", "method": {"name": "r²SCAN, with Bader's analysis of the density", "program": "our DFT code", "known_error": "In our tests on over 100 crystals, our DFT code's and VASP's mean charges of an element differed by 0.01 e in the median, and by about 0.3 e at most, in perchlorates, where our DFT code's match a calculation with all the electrons."}, "notes": ["A Bader charge is not an oxidation state: in a salt it's usually smaller, and in an alloy it also counts how the atoms share the space.", "Our own script averages the atoms' charges, and gives any maximum of the density on a bond between two like atoms of a non-metal or metalloid to those atoms.", "The remaining notes are on the crystal's structure and ground state.", "The gap in r²SCAN is typically 20 to 30% too narrow, by our tests.", "r²SCAN can choose the wrong magnetic order, or give one to a crystal that really has none."], "structure": {"cell": {"a": 10.5, "b": 3.514, "c": 12.259}, "sites": [["Ba", "4c", 0.2475, 0.25, 0.1483], ["Gd", "4c", 0.076, 0.25, 0.3887], ["Gd", "4c", 0.0773, 0.25, 0.8897], ["O", "4c", 0.071, 0.25, 0.575], ["O", "4c", 0.2897, 0.25, 0.8361], ["O", "4c", 0.3816, 0.25, 0.5187], ["O", "4c", 0.4826, 0.25, 0.2829]], "relaxed_in": "r²SCAN", "starting_structure": "a calculated one from the Materials Project"}, "values": {"mean_charges_e": {"Ba": 1.51, "Gd": 2.1, "O": -1.43}, "mean_basin_volumes_Å3": {"Ba": 22.7, "Gd": 14.8, "O": 15.2}}, "ground_state": {"method": "r²SCAN", "program": "our DFT code", "energy_above_hull_meV_per_atom": 0, "magnetic_order": "antiferromagnetic"}, "notes_on_the_results": {"notes": ["The remaining notes are on the crystal's structure and ground state.", "An estimate puts this formula's other structure higher. It rests on a stored DFT result in our DFT code's r²SCAN."]}, "run_times": {"this_property": ["Our DFT code, r²SCAN single point with Bader charges (28 atoms, 108 k-points, spin-polarised): 94 s on 16 vCPUs (AMD EPYC)."]}}